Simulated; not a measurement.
{"formula": "AlOsO4", "space_group": "I4_1md", "property": "effective masses", "method": {"name": "r²SCAN without spin–orbit coupling or phonons, as the bare bands' conductivity masses, averaged over each edge's carriers at 300 K", "program": "The DFT code and BoltzTraP2 26.3.1", "known_error": "Our tests don't cover masses that fail their checks, or that are from a gap under 0.1 eV."}, "notes": ["Carrier masses, by BoltzTraP2 on the DFT code's bands in r²SCAN without spin–orbit coupling, whose gap is 0.10 eV. They are averaged over the carriers in all of a band edge's valleys at 300 K, with one relaxation time. Below, k is in the reciprocal axes of the conventional cell. The figures in these notes are only a guide, and aren't given as values.", "The remaining notes are on the crystal's structure and ground state.", "The ground state's two gaps alone don't show whether spin–orbit coupling has inverted the bands.", "The magnetic orders were compared without spin–orbit coupling, which is strong on Os, and can change which is lowest.", "r²SCAN can choose the wrong magnetic order, or give one to a crystal that really has none."], "caution": "Some of these results are doubtful; see the notes after them.", "structure": {"cell": {"a": 6.348, "c": 5.893}, "sites": [["Al", "4a", 0, 0, 0], ["Os", "4a", 0, 0, 0.4883], ["O", "8b", 0, 0.192, 0.7488], ["O", "8b", 0, 0.1984, 0.2402]], "relaxed_in": "r²SCAN", "starting_structure": "a calculated one from the Open Quantum Materials Database"}, "values": {"electron_mass_mₑ": null, "hole_mass_mₑ": null}, "ground_state": {"method": "r²SCAN", "program": "dft", "energy_above_hull_meV_per_atom": 0, "magnetic_order": "antiferromagnetic"}, "notes_on_the_results": {"notes": ["Electrons, whose edge lies at the zone-boundary point k = (1, 0, 0): 1.38 mₑ in the ab plane and 1.84 along c, with a harmonic mean of 1.51. Their density-of-states mass, with all bands and valleys, is 2.68 mₑ. At the edge's own wavevector, the next band of its spin lies 0.98 eV higher. Among the states within 0.1 eV of the edge, that vertical distance falls to about 0.35 eV.", "Holes, whose edge lies at the zone-boundary point k = (1, 0, 0): 1.00 mₑ in the ab plane and 1.59 along c, with a harmonic mean of 1.14. Their density-of-states mass, with all bands and valleys, is 1.41 mₑ. At the edge's own wavevector, the next band of its spin lies 0.47 eV lower. Among the states within 0.1 eV of the edge, that vertical distance falls to about 0.36 eV.", "With a gap under 0.1 eV the masses are unsure, since a slight error in the levels could close it, or change a light mass greatly.", "The remaining notes are on the crystal's structure and ground state.", "Without a U, the gap in r²SCAN of a compound with moments on an open d shell can be several times too narrow."]}, "run_times": {"this_property": ["r²SCAN single point with band energies, 5 runs (12 atoms, 7×7×7 k-mesh, spin-polarised): from 17 s (bands at 95 k-points) to 73 s (bands at 320 k-points) on 16 vCPUs (Intel Xeon), summing to 3.3 min.", "BoltzTraP2, band interpolation and Boltzmann transport (12 atoms, 8 bands, 601 irreducible k-points): 8 s on 4 vCPUs (AMD EPYC).", "Together these used 53 vCPU-minutes."]}}